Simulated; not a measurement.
{"formula": "Hg3BeTe4", "space_group": "I-42m", "property": "relaxed structure and formation energy", "method": {"name": "r²SCAN+rVV10", "program": "our DFT code", "known_error": "On compounds with a large volume per atom in our tests, it missed measured formation enthalpies by 0.06 eV per atom and volumes by 1.7% on average. Its competing phases and elements may have used any of our builds. Put on one zero, their energies agreed within 0.13 meV per atom in nine of ten, but about one magnetic run in fifty ended in another state."}, "notes": ["A learned potential took the relaxation's first steps, and DFT finished it. No distortion of lower symmetry was looked for, except any that an order of spins or orbitals brings, so the crystal may be unstable against one.", "The values with spin–orbit coupling rest on a further run, with no atom moved. All the others leave it out. In our tests on six compounds, our DFT code and VASP differed by 0.01 eV per atom on average in the coupling's effect on the formation energy.", "The hull is built from a list of measured and predicted phases of these elements, in the same method. Most of those were relaxed by a learned potential and then loosely by DFT, which in a few left the potential's cell as it was.", "A label such as Hg1 counts that element's sites, in the structure's order.", "The formation energy is relative to solid Hg, hcp Be and trigonal Te.", "Our list of phases has no other structure of this formula, so none was compared.", "Its two gaps alone don't show whether spin–orbit coupling has inverted the bands.", "With spin–orbit coupling a gap in r²SCAN+rVV10 is usually too narrow, unless the bands are inverted, so it needn't be nearer the real one than the gap without."], "caution": "Some of these results are doubtful; see the notes after them.", "values": {"formation_energy_eV_per_atom": -0.222, "energy_above_hull_meV_per_atom": 14, "cohesive_energy_eV_per_atom": 2.24, "band_gap_eV": 0.45, "gap_is_direct": true, "least_direct_gap_eV": 0.45, "density_g_per_cm3": 7.5, "volume_Å3_per_atom": 31.04, "magnetic_order": "none", "formation_energy_with_spin_orbit_eV_per_atom": -0.233, "band_gap_with_spin_orbit_eV": 0.2, "least_direct_gap_with_spin_orbit_eV": 0.2, "dimensions_of_bonding": 3, "is_polar": false, "nearest_neighbours_Å": {"Be–Te": 2.45, "Hg–Te": 2.81}, "neighbours": {"Hg1": "4 Te at 2.84 Å [HgTe₄ tetrahedron, angles 105 to 120°]", "Hg2": "4 Te at 2.81 Å [HgTe₄ tetrahedron]", "Be": "4 Te at 2.45 Å [BeTe₄ tetrahedron]", "Te": "1 Be at 2.45 Å and 3 Hg (2 at 2.81 and 1 at 2.84 Å)"}, "lowest_mixture_of_other_formulas": [{"formula": "HgTe", "space_group": "F-43m", "share_of_atoms": 0.75, "formation_energy_eV_per_atom": -0.161, "structure_is_from": "the Materials Project"}, {"formula": "BeTe", "space_group": "F-43m", "share_of_atoms": 0.25, "formation_energy_eV_per_atom": -0.461, "structure_is_from": "the Materials Project"}], "energy_above_that_mixture_meV_per_atom": 14}, "structure": {"cell": {"a": 6.3, "c": 12.514}, "sites": [["Hg", "2a", 0, 0, 0], ["Hg", "4d", 0, 0.5, 0.25], ["Be", "2b", 0, 0, 0.5], ["Te", "8i", 0.2239, 0.2239, 0.3861]], "relaxed_in": "r²SCAN+rVV10", "before_relaxation": {"source": "a calculated one from the Alexandria database", "space_group": "I-42m", "cell": {"a": 6.403, "c": 12.737}, "sites": [["Hg", "2a", 0, 0, 0], ["Hg", "4d", 0, 0.5, 0.25], ["Be", "2b", 0, 0, 0.5], ["Te", "8i", 0.2222, 0.2222, 0.3868]]}}, "notes_on_the_results": {"notes": ["With a gap as narrow as this crystal's, r²SCAN+rVV10 can put the wrong valley lowest, as it does in Ge.", "Through its 4 Te, each Hg shares corners with 8 Hg (Hg–Te–Hg 103 to 105°) and 4 Be. Through its 4 Te, Be shares corners with 12 Hg.", "No moments survive from a start with parallel spins.", "The band gap is direct, at Γ.", "In r²SCAN+rVV10, a gap as narrow as this crystal's is often half the real one, or less."]}, "run_times": {"relaxation_and_ground_state": ["The learned potential PET-MAD, first guess at the structure, which DFT may not use (8 atoms): 13 s on 4 vCPUs (AMD EPYC).", "Our DFT code, r²SCAN+rVV10 single point, 4 runs (8 atoms): from 7 s (75 k-points) to 15 s (6×6×6 k-mesh) on 4 vCPUs (AMD EPYC), summing to 47 s.", "Our DFT code, r²SCAN+rVV10 relaxation (8 atoms, 75 k-points, 5 steps): 16 s on 4 vCPUs (AMD EPYC).", "Our DFT code, r²SCAN+rVV10 single point with band energies, 2 runs (8 atoms, 5×5×5 k-mesh): 9 s (bands at 3 k-points) and 18 s (bands at 61 k-points) on 4 vCPUs (AMD EPYC).", "Our DFT code, r²SCAN+rVV10+SOC single point with band energies, 2 runs (8 atoms, 75 k-points): 13 s (bands at 8 k-points) and 15 s (with a search for the band edges over many further k-points) on 16 vCPUs (AMD EPYC).", "Together these used 14 vCPU-minutes."]}}